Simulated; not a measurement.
{"material": "A free film of θ (C2/m) Al2O3 with (100) faces, 8 layers of cations thick, at its crystal's own lattice, bare", "series": ["A free film of θ (C2/m) Al2O3 with (100) faces, at its crystal's own lattice, bare. What changes is the thickness."], "method": "Plane-wave PAW DFT in VASP 6.6.1, with static nuclei and a 600 eV cutoff, on a neutral periodic film of Al16O24 with 14 Å of vacuum and a dipole correction. It was cut from the crystal's r²SCAN+rVV10 structure (indexed on a cell of 11.771, 2.904 and 5.610 Å at 90.0°, 104.0° and 90.0°), with a face of 2.904 × 5.610 Å at 90.0°. Energies are on a 3×2 k-mesh that is shifted off Γ. Levels are on a 4×2 one with Γ, which can miss a band's edge, and so are HSE06's energies, as differences from r²SCAN+rVV10's. One-shot HSE06 is HSE06's energy and levels on r²SCAN+rVV10's orbitals, without self-consistency. There is no vibrational energy, substrate or electrode. The learned potential PET-MAD, with an electrostatic term of ours, relaxed 278 arrangements of a face on 2 cuts between the layers of cations, with the inside held, and then 10 whole films. It also relaxed 1 start made from the forms that like films take at another thickness or strain, in a smaller cell or in a like compound. With steps from PET-MAD, r²SCAN+rVV10 relaxed 1 structure. No larger cell was searched, and no other phase unless this film or a like one fell into it. Every atom was free, with no symmetry. The other functionals' values are single points on that structure and on its crystal's. By our own marks, a film keeps its phase if at most a twentieth of its middle layers' bonds break, as few are new, and as vectors they lie within 0.35 Å of the crystal's on average. A bond that moves by over 1.2 Å counts as broken.", "known_errors": ["r²SCAN+rVV10's bare surface energies, as means over Wulff shapes, against 17 measured on oxides, nearly all by calorimetry on powders: 28% off on average (our mark is 25%), and 7 are too large in size; the changes between them are 79% off (mark 50%), and 37 of 49 go the right way. This missed our marks. The measurements disagree too: monoclinic ZrO2 has 3.45 J/m² by its heat of solution (Radha et al., 2009), and 1.93 by that of adsorbing water (Drazin and Castro, 2015).", "r²SCAN+rVV10's shifts of the outer atoms, against 18 from diffraction on TiO2, Al2O3, MgO and ZnO: 64% off on average (our mark is 40%), and 12 are too large in size; 16 of 18 have the right sign. This missed our marks.", "The crystals' ionisation energies in HSE06, one-shot or self-consistent, against 9 from photoemission on oxides and GaN: 7% off on average (our mark is 10%), and 3 are too large in size; the changes between them are 71% off (mark 50%), and 24 of 27 go the right way. This missed our marks.", "A search with twice the effort, from another seed, found a lower form, by over 0.02 J/m², in 0 of 40 bare films that keep their phase. The largest gain was 0.00 J/m², or 0% of their mean surface energy.", "The records give the forms so found, but a film with no such start may have missed as much.", "In PBEsol, Quantum ESPRESSO's energies for each area differ from VASP's by 1.1% on average, in 82 of our bare films.", "On average over the 27 of our bare Al2O3 films that had both, one-shot HSE06 differs from self-consistent HSE06 by 0.2% in the energy for each area, +0.06 eV (+0.8%) in the ionisation energy and -0.01 eV (-0.2%) in the gap."], "thickness_at_the_crystal's_density_nm": 2.28, "r²SCAN+rVV10_phase": "Of the 48 bonds that its middle has as cut, it has broken 0, and it has made 0 new. As vectors they lie 0.01 Å from the crystal's. The coordination there is 4.9. So it keeps its phase.", "energies": {"about": "The film's energy over that of its crystal, for the area of its two faces, so it's their mean.", "surface_energy_J_per_m2": {"r²SCAN+rVV10": 0.997, "r²SCAN": 0.796, "PBEsol": 0.732, "LDA": 0.911, "one-shot HSE06": 0.676, "HSE06": 0.675, "spread_as_percent_of_the_main_value": 32}, "the_compound's_usual_phase": "α (corundum, R-3c)", "the_film's_energy_over_that_phase's_crystal_meV_per_cation": {"r²SCAN+rVV10": 203.6, "r²SCAN": 155.8, "PBEsol": 187.7, "LDA": 243.6, "one-shot HSE06": 131.0, "HSE06": 130.6}, "its_own_crystal's_part_of_that_meV_per_cation": {"r²SCAN+rVV10": 76.9, "r²SCAN": 54.6, "PBEsol": 94.7, "LDA": 127.8, "one-shot HSE06": 45.1, "HSE06": 44.9}}, "r²SCAN+rVV10_stress": {"about": "The film's stress beyond its crystal's, as the mean of its two faces. It's positive where a face would shrink, and x is along the cell's first axis.", "surface_stress_N_per_m": {"xx": 3.9, "yy": 1.83, "xy": 0.0}}, "levels_eV": {"the_top's_vacuum_over_the_bottom's": {"r²SCAN+rVV10": 0.0, "r²SCAN": 0.0, "PBEsol": 0.0, "LDA": 0.0, "HSE06": 0.0}, "about_the_edges": "Against the vacuum beside each face. The film's own edges are its last filled and first empty levels, wherever in the film they lie. The crystal's edges are those of the bulk, placed by the mean potential at the middle layers' cations, so they leave out surface states and confinement.", "the_film's_own_edges": {"r²SCAN+rVV10": {"top": {"ionisation_energy": 7.08, "electron_affinity": 1.9}, "bottom": {"ionisation_energy": 7.08, "electron_affinity": 1.9}, "gap": 5.18}, "one-shot HSE06": {"top": {"ionisation_energy": 7.92, "electron_affinity": 1.78}, "bottom": {"ionisation_energy": 7.92, "electron_affinity": 1.78}, "gap": 6.14}, "HSE06": {"top": {"ionisation_energy": 7.86, "electron_affinity": 1.71}, "bottom": {"ionisation_energy": 7.86, "electron_affinity": 1.71}, "gap": 6.15}}, "the_crystal's_edges": {"r²SCAN+rVV10": {"top": {"ionisation_energy": 7.03, "electron_affinity": 1.47}, "bottom": {"ionisation_energy": 7.03, "electron_affinity": 1.47}, "gap": 5.56}, "one-shot HSE06": {"top": {"ionisation_energy": 7.87, "electron_affinity": 1.31}, "bottom": {"ionisation_energy": 7.87, "electron_affinity": 1.31}, "gap": 6.57}, "HSE06": {"top": {"ionisation_energy": 7.81, "electron_affinity": 1.19}, "bottom": {"ionisation_energy": 7.81, "electron_affinity": 1.19}, "gap": 6.61}}}, "r²SCAN+rVV10_structure": {"about": "Coordinations are Hoppe's effective ones, with their weighted bond lengths. An anion's charge is Bader's, with its hydrogens'. A face's anions are those down to 1.2 Å under its outer layer of cations.", "space_group_within_0.05_A": "P2_1/m", "its_cut_leaves_two_like_faces": true, "the_crystal": {"coordination": 4.9, "bond_A": 1.85, "bader_charge_e": 2.5, "anions": ["4 O on 3 cations at 1.81 Å, -1.66 e", "2 O on 4 cations at 1.93 Å, -1.68 e"]}, "layers_of_cations_from_the_top": {"coordination": [4.5, 4.9, 4.9, 4.9, 4.9, 4.9, 4.9, 4.5], "bond_A": [1.839, 1.848, 1.85, 1.849, 1.849, 1.85, 1.848, 1.839], "bader_charge_e": [2.5, 2.51, 2.5, 2.5, 2.5, 2.5, 2.51, 2.5]}, "spacings_between_them_A": [2.838, 2.842, 2.84, 2.859, 2.839, 2.842, 2.838], "their_changes_from_the_crystal's_percent": [-0.1, -0.9, -0.1, -0.3, -0.1, -0.9, -0.1], "each_face's_anions_and_any_foreign_ones_inside": {"top": ["2 O on 3 cations at 1.87 Å, -1.66 e"], "bottom": ["2 O on 3 cations at 1.87 Å, -1.66 e"]}, "cell_A": [[2.904, 0.0, 0.0], [0.0, 5.61, 0.0], [0.0, 0.0, 35.0]], "fractional_positions": {"O": "0.0001 0.4328 0.7998; 0.0001 0.9975 0.7992; 0.5001 0.7110 0.7471; 0.5001 0.2201 0.7406; 0.0001 0.9353 0.6909; 0.0001 0.4892 0.6878; 0.5002 0.6971 0.6377; 0.5001 0.2473 0.6344; 0.0002 0.9617 0.5831; 0.0002 0.4788 0.5797; 0.5002 0.1931 0.5287; 0.5002 0.7425 0.5250; 0.0003 0.9522 0.4750; 0.0003 0.5016 0.4713; 0.5003 0.2159 0.4203; 0.5003 0.7330 0.4169; 0.0003 0.4474 0.3656; 0.0003 0.9976 0.3623; 0.5004 0.2055 0.3122; 0.5004 0.7594 0.3091; 0.0004 0.4745 0.2594; 0.0004 0.9836 0.2529; 0.5004 0.6972 0.2008; 0.5004 0.2619 0.2002", "Al": "0.5001 0.2158 0.7925; 0.0001 0.7141 0.7760; 0.0001 0.2136 0.7130; 0.5001 0.7272 0.6934; 0.0001 0.4592 0.6328; 0.5002 0.9701 0.6112; 0.5002 0.4702 0.5517; 0.0002 0.9832 0.5300; 0.5003 0.7115 0.4700; 0.0003 0.2245 0.4483; 0.0003 0.7245 0.3888; 0.5003 0.2355 0.3673; 0.0004 0.9675 0.3066; 0.5004 0.4811 0.2870; 0.5004 0.9805 0.2240; 0.0004 0.4788 0.2075"}}, "run_times": ["a crystal's r²SCAN+rVV10 relaxation in VASP, with steps from PET-MAD (10 atoms): 394 s on 16 vCPUs (Intel Xeon).", "a search of the faces with the learned potential PET-MAD, 2 runs (40 atoms): 150 to 188 s each on 16 vCPUs (AMD EPYC).", "a film's r²SCAN+rVV10 relaxation in VASP, with steps from PET-MAD (40 atoms): 747 s on 16 vCPUs (AMD EPYC).", "relaxations with the learned potential PET-MAD (40 atoms): 46 s on 8 vCPUs (AMD EPYC).", "a film's single points in VASP, in r²SCAN+rVV10, r²SCAN, PBEsol and the LDA, with Bader's charges by critic2 (40 atoms): 534 s on 16 vCPUs (AMD EPYC).", "a film's one-shot HSE06 single point in VASP, after one in r²SCAN+rVV10 (40 atoms): 384 s on 16 vCPUs (AMD EPYC).", "a film's HSE06 single point in VASP, after one in r²SCAN+rVV10 (40 atoms): 1,368 s on 32 vCPUs (AMD EPYC).", "a crystal's single points in VASP, in r²SCAN+rVV10, r²SCAN, PBEsol and the LDA, with Bader's charges by critic2, 2 runs (10 atoms): 132 to 185 s each on 8 vCPUs (AMD EPYC).", "a crystal's one-shot HSE06 single point in VASP, after one in r²SCAN+rVV10, 3 runs (10 atoms): 91 to 212 s each on 8 vCPUs (AMD EPYC).", "a crystal's HSE06 single point in VASP, after one in r²SCAN+rVV10 (10 atoms): 283 s on 16 vCPUs (AMD EPYC).", "a crystal's single points in VASP, in r²SCAN+rVV10, r²SCAN, PBEsol and the LDA, with Bader's charges by critic2 (10 atoms): 132 s on 16 vCPUs (AMD EPYC).", "a crystal's HSE06 single point in VASP, after one in r²SCAN+rVV10, 2 runs (10 atoms): 512 to 780 s each on 32 vCPUs (AMD EPYC).", "a crystal's r²SCAN+rVV10 relaxation in VASP, with steps from PET-MAD (10 atoms): 409 s on 8 vCPUs (AMD EPYC)."]}